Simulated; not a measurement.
{"formula": "CaMg2MnSe4", "space_group": "I4/mmm", "property": "magnetic ground state among collinear orders", "method": {"name": "r²SCAN", "program": "dft", "known_error": "On insulators without a U in our tests, it told rightly whether a magnet has a net moment or is an antiferromagnet in 124 of 135, missed measured ordered moments by 0.4 μB on average, and gave an order to 9 of 22 that really have none. Its competing phases and elements may have used any of our builds. Put on one zero, their energies agreed within 0.13 meV per atom in nine of ten, but about one magnetic run in fifty ended in another state."}, "notes": ["The moments are spins alone, and a site's is that within a sphere whose radius is about 0.4 of its atom's shortest bond."], "caution": "Some of these results are doubtful; see the notes after them.", "structure": {"cell": {"a": 5.63, "c": 11.053}, "sites": [["Ca", "2a", 0, 0, 0], ["Mg", "4d", 0, 0.5, 0.25], ["Mn", "2b", 0, 0, 0.5], ["Se", "4c", 0, 0.5, 0], ["Se", "4e", 0, 0, 0.2623]], "relaxed_in": "r²SCAN", "starting_structure": "a calculated one from the Alexandria database"}, "values": {"magnetic_order": "antiferromagnetic", "kind_of_order_is_decided_in_this_method": true, "net_moment_μB_per_formula_unit": 0.0, "site_moments_μB": {"Mn": [4.38, -4.38]}, "list_of_orders": [{"order": "the ground state's order (spins opposed in all of the Mn–Mn pairs at 5.63 Å and half at 6.82 Å)", "energy_meV_per_magnetic_atom": -52}, {"order": "spins opposed in half of the Mn–Mn pairs at 5.63 Å and half at 6.82 Å", "energy_meV_per_magnetic_atom": -31}, {"order": "spins opposed in none of the Mn–Mn pairs at 5.63 Å and all at 6.82 Å", "energy_meV_per_magnetic_atom": -0.6}, {"order": "parallel spins", "energy_meV_per_magnetic_atom": 0}]}, "ground_state": {"method": "r²SCAN", "program": "dft", "energy_above_hull_meV_per_atom": 56}, "notes_on_the_results": {"notes": ["By their coarse meshes of k-points, the list's energies can be several meV off.", "Spins are opposed in all of the Mn–Mn pairs at 5.63 Å and in half at 6.81 Å. The spins form alternating (110) layers, 4.0 Å apart. The pairs that Se bridges at over 140° are Mn–Se–Mn at 5.63 Å (180°), all opposed.", "This is the lowest state found from four collinear starts. The list's distances and energies, per Mn, are from rougher runs with fewer k-points, on the structure relaxed from parallel spins. With the two compared states relaxed and with the full k-points, this state lies 54 meV per Mn below parallel spins.", "Without a U, the gap in r²SCAN of a compound with moments on an open d shell can be several times too narrow."]}}